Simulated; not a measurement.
{"material": "amorphous As₄₂Te₃₉Se₁₉", "nominal_atomic_percent": {"As": 42.0, "Se": 19.0, "Te": 39.0}, "how_its_cells_were_made": "A learned potential (a NEP) cooled 6 melts of about 100 atoms (starting temperature 1200 K) at 0.7 K/ps, under 0.3 GPa, and another, PET-MAD, annealed them. VASP, in r²SCAN+rVV10 without spin, then relaxed each glass's atoms and volume at 0 K. The melts were cooled under a load, which was chosen to bring six trial glasses near their measured densities. So fast a quench leaves more disorder than a real glass has, and the composition may really crystallise or unmix.", "cell": "Number 3 of 6. One cell's values scatter about the glass's.", "atoms_in_the_cell": {"As": 42, "Se": 19, "Te": 39}, "structure": {"method": "A learned potential's quench, last relaxed in r²SCAN+rVV10 by our DFT code.", "cubic_cell_side_angstrom": 14.593, "positions_angstrom": {"As": [[8.18, 3.84, 9.08], [5.54, 2.26, 0.59], [12.08, 5.91, 5.07], [1.94, 7.38, 5.62], [10.96, 9.19, 6.46], [4.42, 12.07, 3.32], [8.3, 10.36, 13.04], [3.41, 5.35, 0.38], [14.2, 0.83, 4.69], [4.46, 0.04, 0.54], [12.8, 5.1, 10.14], [6.86, 14.24, 7.85], [2.57, 11.89, 7.74], [1.4, 0.43, 12.18], [1.92, 0.41, 9.75], [14.2, 9.33, 2.86], [5.02, 13.84, 4.98], [11.91, 3.06, 12.99], [5.2, 1.48, 8.15], [8.8, 8.99, 7.65], [6.23, 7.09, 10.98], [5.86, 2.55, 3.01], [9.71, 5.65, 12.02], [3.21, 9.64, 12.61], [8.1, 3.29, 6.63], [13.04, 2.8, 1.82], [8.46, 7.63, 3.72], [2.51, 9.16, 9.17], [5.85, 5.86, 0.29], [0.66, 13.31, 3.99], [3.43, 1.95, 12.38], [11.59, 11.21, 12.17], [3.03, 7.67, 11.13], [0.52, 6.02, 9.72], [2.67, 12.89, 12.54], [3.15, 2.83, 0.2], [13.25, 12.91, 2.44], [10.2, 5.06, 0.94], [10.44, 1.43, 11.81], [12.64, 14.5, 10.15], [12.71, 11.06, 3.94], [6.52, 2.28, 10.12]], "Se": [[5.71, 3.03, 6.45], [10.62, 8.63, 4.13], [8.63, 7.32, 10.67], [6.17, 11.51, 13.36], [7.89, 11.14, 7.37], [5.64, 8.19, 14.37], [12.97, 13.17, 12.17], [4.26, 10.86, 6.47], [11.9, 6.66, 11.86], [4.07, 0.97, 3.57], [12.82, 1.39, 14.45], [7.56, 0.1, 10.13], [9.49, 12.34, 12.36], [9.02, 6.64, 14.13], [13.8, 3.3, 11.48], [14.59, 13.93, 8.81], [0.84, 7.05, 11.85], [0.48, 1.83, 2.64], [5.11, 0.23, 12.76]], "Te": [[9.77, 12.32, 1.96], [5.36, 5.7, 8.92], [4.55, 8.27, 7.64], [8.28, 1.37, 2.73], [14.05, 4.85, 0.48], [5.83, 4.95, 12.4], [4.04, 12.95, 9.88], [12.25, 6.58, 1.63], [1.63, 4.02, 6.59], [6.35, 10.31, 3.8], [10.5, 2.65, 9.49], [8.45, 11.8, 4.77], [1.83, 12.55, 0.63], [3.94, 8.84, 1.74], [1.09, 10.96, 11.68], [11.83, 0.08, 3.78], [3.02, 4.55, 2.89], [13.84, 3.15, 7.75], [8.87, 5.05, 3.23], [2.77, 14.16, 6.36], [4.2, 6.22, 4.75], [8.71, 0.76, 6.39], [11.87, 3.38, 5.75], [8.7, 0.26, 0.2], [0.17, 8.28, 8.35], [14.15, 11.92, 5.96], [7.67, 7.11, 6.17], [11.65, 6.83, 7.47], [5.31, 10.6, 10.93], [0.19, 5.73, 4.39], [11.79, 10.66, 9.6], [0.07, 10.42, 0.42], [8.37, 2.48, 13.01], [10.89, 13.1, 8.79], [2.14, 3.05, 9.32], [1.9, 9.62, 4.06], [9.44, 9.85, 0.8], [1.79, 7.97, 0.25], [6.18, 12.97, 1.56]]}}, "density": {"method": "The volume that VASP's r²SCAN+rVV10 gave after the learned potential's quench.", "known_error": "It was about 4% under the measured density in 32 chalcogenide glasses and films.", "g_per_cm3": 5.14}, "thermal_conductivity": {"method": "Calculated by the harmonic theory of Allen and Feldman, in r²SCAN+rVV10 without spin, by our plane-wave PAW DFT code. That relaxed the cell's atoms again at its volume, to 0.003 eV/Å, and found its force constants by perturbation theory, at 300 eV and Γ. They were interpolated to 4×4×4 wavevectors, with the long-ranged forces of the Born charges. A mode's diffusivity sums its couplings to the others by the heat flux, and we gave that sum's delta function a Gaussian's standard deviation of 0.33 meV, which is four spacings of the lower half of the modes. The modes have Bose–Einstein statistics, and the structure is frozen at every temperature. Anharmonicity, the long free paths of sound waves, any electrons' heat and a film's interfaces are left out.", "known_error": "It usually reads low, and it failed its check on changes. For about 35 chalcogenide glasses and films at room temperature, it gave a median of about 0.75 of the measured value, and 0.6 to 1.15 for eight in ten. Most bulk selenides read about 0.7, as did Ge₂Sb₂Te₅, the best-measured film, while one laboratory's films and two Te-rich glasses mostly read high. It followed the changes among bulk Ge–Ga–Se glasses, but among like tellurides it did worse than assuming none. Other temperatures are unchecked, and many such glasses soften or crystallise below 600 K.", "at_300_k_w_per_m_k": 0.127, "along_x_y_and_z_at_300_k_w_per_m_k": [0.116, 0.129, 0.137], "by_temperature_w_per_m_k": {"100 K": 0.119, "150 K": 0.124, "200 K": 0.126, "250 K": 0.127, "300 K": 0.127, "400 K": 0.128, "500 K": 0.128, "600 K": 0.128}}, "dielectric_response": {"method": "Perturbation theory in r²SCAN+rVV10 by our DFT code, on one shifted k-point, with the ions' part from the harmonic modes at Γ. One soft mode can dominate that part in a cell.", "known_error": "These weren't checked against measurements, and defect levels in a quenched cell's gap can inflate them. In 99 chalcogenide cells the electronic constant was a median 6% above that of a method in VASP, and the static one 9%. In this cell, the program warned that the k-points may be too few for this response.", "electronic_dielectric_constant": 15.1, "static_dielectric_constant": 23.6, "mean_born_charges_e": {"As": 1.08, "Se": -1.46, "Te": -0.45}}, "run_times": ["r²SCAN+rVV10 relaxation, perturbation theory with a field and Allen–Feldman sums in our DFT code (100 atoms): 1,216 s on 16 vCPUs (AMD EPYC)."]}